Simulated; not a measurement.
{"formula": "Sc5Sn", "space_group": "Cmmm", "property": "orbital make-up of the electronic states", "method": {"name": "r²SCAN, with Löwdin's projections of the states", "program": "our DFT code", "known_error": "In our tests on 61 crystals, our DFT code and VASP agreed within 0.05 eV on a centre and 1 point on a share nine times in ten, but another choice of orbitals often changes a share by 10 to 60% of itself, and typically moves a centre by 0.1 eV, or by 0.3 for an early metal's d and 0.7 for a metal's p."}, "notes": ["Our DFT code projects the states on free atoms' orbitals, made orthogonal by Löwdin's method, and our own script averages over energy, so counts and shares are approximate.", "A shell's centre is the mean energy of the middle 80% of its filled states, over all its element's atoms, and its marks are the means around their 10% and 90% points. Its count includes its share of the bonds, so a formally empty shell has one too.", "Energies are from the Fermi level, and states are counted down to −17 eV. A shell may have gaps between its marks, so its centre is a mean and needn't be a level. Weight in a distant band can pull a mark far out, and the centre too.", "Densities of states are of both spins, and are converged to about 5%, except beside narrow peaks and in dips. Those at the Fermi level are averaged over about 0.1 eV, so beside a steep edge they take in its tail.", "The rest of the states lies in shells that aren't named, such as most elements' outer s, or in no orbital, as between the atoms. Most metals' empty p shells aren't projected on, so their neighbours' counts and shares take in part of that weight.", "The d shell of Sc is wide enough to take in part of the neighbours' states, so its weight in the filled states and at the Fermi level can be too high.", "These states are calculated without spin–orbit coupling, which would split Sn 5p.", "The remaining notes are on the crystal's structure and ground state.", "r²SCAN can give a metal moments that are too large, or that the real one lacks, and can choose the wrong order."], "caution": "The crystal's structure or ground state is in some doubt; see the notes after the results.", "values": {"filled_shells": {"Sc 3d": {"electrons_per_atom": 1.9, "centre_eV": -1.06, "lower_mark_eV": -2.8, "upper_mark_eV": -0.2}, "Sn 5s": {"electrons_per_atom": 1.4, "centre_eV": -7.89, "lower_mark_eV": -8.4, "upper_mark_eV": -5.5}, "Sn 5p": {"electrons_per_atom": 3.5, "centre_eV": -2.59, "lower_mark_eV": -4.0, "upper_mark_eV": -1.2}}, "states_at_the_fermi_level_per_eV_per_atom": 0.79, "mean_states_per_eV_per_atom_in_ranges_from_the_fermi_level": {"−1.5 to 0 eV": 0.95, "−0.3 to 0 eV": 0.94, "0 to 0.3 eV": 1.07, "0 to 1.5 eV": 1.27}, "shares_at_the_fermi_level_percent": {"Sc 3d": 85, "Sn 5p": 3, "the rest": 12}, "states_at_the_fermi_level_per_eV_per_atom_of_its_element": {"Sc 3d": 0.81, "Sn 5s": 0.008, "Sn 5p": 0.13}}, "structure": {"cell": {"a": 4.477, "b": 14.162, "c": 4.481}, "sites": [["Sc", "2a", 0, 0, 0], ["Sc", "4i", 0, 0.3328, 0], ["Sc", "4j", 0, 0.1602, 0.5], ["Sn", "2c", 0.5, 0, 0.5]], "relaxed_in": "r²SCAN", "starting_structure": "a calculated one from the Alexandria database"}, "ground_state": {"method": "r²SCAN", "program": "our DFT code", "energy_above_hull_meV_per_atom": 39, "magnetic_order": "ferromagnetic", "kind_of_order_is_decided_in_this_method": false}, "notes_on_the_results": {"notes": ["Within 1.5 eV of the Fermi level the density of states, per eV and atom and averaged over about 0.1 eV, is highest (1.68) at +0.75 eV. Within 1.5 eV of the Fermi level it is lowest (0.77) at −1.00 eV.", "The remaining notes are on the crystal's structure and ground state.", "The magnetic order is undecided, since the lowest states are too close to rank with confidence."]}, "run_times": {"this_property": ["Our DFT code, r²SCAN single point with density of states (6 atoms, 8×8×8 k-mesh, 15×15×15 k-mesh for the density of states, spin-polarised): 50 s on 16 vCPUs (AMD EPYC)."]}}